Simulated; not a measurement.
{"formula": "Cu2InSe2S", "space_group": "Cc", "property": "relaxed structure and formation energy", "method": {"name": "r²SCAN", "program": "dft", "known_error": "On compounds other than oxides and halides in our tests, it missed measured formation enthalpies by 0.06 eV per atom and volumes by 1.6% on average. Its competing phases and elements may have used any of our builds. Put on one zero, their energies agreed within 0.13 meV per atom in nine of ten, but about one magnetic run in fifty ended in another state."}, "notes": ["A learned potential took the relaxation's first steps, and DFT finished it. No distortion of lower symmetry was looked for, except any that an order of spins or orbitals brings, so the crystal may be unstable against one.", "The hull is built from a list of measured and predicted phases of these elements, in the same method. Most of those were relaxed by a learned potential and then loosely by DFT, which in a few left the potential's cell as it was.", "In our tests the cohesive energies of 22 transition metals missed by 0.4 eV per atom on average, and a compound carries its elements' errors in proportion.", "The states at the Fermi level are averaged over about 0.1 eV.", "A label such as Cu1 counts that element's sites, in the structure's order."], "structure": {"cell": {"a": 6.886, "b": 11.867, "c": 6.831, "beta": 109.64}, "sites": [["Cu", "4a", 0, 0.0819, 0], ["Cu", "4a", 0.0135, 0.2556, 0.5011], ["In", "4a", 0.0065, 0.4126, 0.0005], ["Se", "4a", 0.1073, 0.0844, 0.3693], ["Se", "4a", 0.1445, 0.2355, 0.8701], ["S", "4a", 0.1465, 0.41, 0.392]], "relaxed_in": "r²SCAN", "before_relaxation": {"source": "a calculated one from the Open Quantum Materials Database", "space_group": "Cc", "cell": {"a": 6.924, "b": 11.965, "c": 6.895, "beta": 109.59}, "sites": [["Cu", "4a", 0, 0.082, 0], ["Cu", "4a", 0.0112, 0.2542, 0.4993], ["In", "4a", 0.0095, 0.414, 0.0021], ["Se", "4a", 0.1079, 0.0838, 0.3686], ["Se", "4a", 0.1425, 0.2357, 0.8679], ["S", "4a", 0.1475, 0.408, 0.3932]]}}, "values": {"formation_energy_eV_per_atom": -0.474, "energy_above_hull_meV_per_atom": 4, "cohesive_energy_eV_per_atom": 3.51, "band_gap_eV": 0.0, "states_at_fermi_level_per_eV_per_atom": 0.48, "unenhanced_sommerfeld_coefficient_mJ_per_K2_per_mol_of_atoms": 1.14, "density_g_per_cm3": 5.46, "volume_Å3_per_atom": 21.9, "magnetic_order": "none", "dimensions_of_bonding": 3, "is_polar": true, "nearest_neighbours_Å": {"Cu–S": 2.28, "Cu–Se": 2.38, "In–S": 2.52}, "neighbours": {"Cu1": "1 S at 2.30 Å and 3 Se (2 at 2.38 and 1 at 2.39 Å) [CuSSe₃ tetrahedron, angles 105 to 113°]", "Cu2": "1 S at 2.28 Å and 3 Se (1 at 2.39 and 2 at 2.40 Å) [CuSSe₃ tetrahedron, angles 105 to 112°]", "In": "2 S at 2.52 and 2.53 Å and 2 Se at 2.58 and 2.59 Å [InS₂Se₂ tetrahedron]", "Se1": "3 Cu (2 at 2.38 and 1 at 2.40 Å) and 1 In at 2.59 Å", "Se2": "3 Cu (2 at 2.39 and 1 at 2.40 Å) and 1 In at 2.58 Å", "S": "2 Cu at 2.28 and 2.30 Å and 2 In at 2.52 and 2.53 Å"}, "shortest_distances_of_other_pairs_Å": {"Cu–Cu": 3.87, "Cu–In": 3.88, "In–In": 4.0}, "lowest_mixture_of_other_formulas": [{"formula": "Cu2InSe3", "space_group": "Cc", "share_of_atoms": 0.667, "formation_energy_eV_per_atom": -0.449, "structure_is_from": "OQMD"}, {"formula": "Cu2InS3", "space_group": "Fdd2", "share_of_atoms": 0.333, "formation_energy_eV_per_atom": -0.535, "structure_is_from": "Alexandria"}], "energy_above_that_mixture_meV_per_atom": 4}, "notes_on_the_results": {"notes": ["Through its 3 Se and 1 S, each Cu shares corners with 7 Cu (Cu–S/Se–Cu 111 to 115°) and 5 In. Through its 2 Se and 2 S, In shares corners with 10 Cu and 2 In (In–S–In 105°).", "The formation energy is relative to fcc Cu, tetragonal In, trigonal Se and orthorhombic S₈.", "No lower state came from starting with parallel or opposed spins."]}, "run_times": {"relaxation_and_ground_state": ["The learned potential PET-MAD, first guess at the structure, which DFT may not use (12 atoms): 14 s on 4 vCPUs (AMD EPYC).", "r²SCAN single point, 3 runs (12 atoms): from 23 s (5×5×5 k-mesh, light settings) to 33 s (150 k-points, light settings) on 4 vCPUs (AMD EPYC), summing to 85 s.", "r²SCAN single point, 9 runs: from 9 s (12 atoms, 5×5×5 k-mesh, spin-polarised, light settings) to 30 s (24 atoms, 75 k-points, spin-polarised, light settings) on 16 vCPUs (AMD EPYC), summing to 3.0 min.", "r²SCAN relaxation (12 atoms, 160 k-points, 5 steps): 27 s on 16 vCPUs (AMD EPYC).", "r²SCAN single point with band energies (12 atoms, 192 k-points, bands at 272 k-points): 47 s on 16 vCPUs (AMD EPYC).", "Together these used 75 vCPU-minutes."]}}